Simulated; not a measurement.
{"formula": "La2RhIr", "space_group": "P2_1/m", "property": "plasma frequency and Fermi velocity", "method": {"name": "r²SCAN", "program": "The DFT code and BoltzTraP2 26.3.1", "known_error": "In our tests on 28 metals, its plasma frequencies missed the measured ones by 13% in the median and were mostly too high, most of all in the magnets Fe and FeSn, at 1.7 and 2.6 times the measured."}, "notes": ["BoltzTraP2 interpolated the bands from 2232 irreducible k-points. The sums over the Fermi surface are at 300 K, without spin–orbit coupling. The plasma frequency is Drude's, unscreened. All electrons are taken to have one mean free path λ, which isn't calculated. Correlations that make electrons heavier are left out."], "structure": {"cell": {"a": 6.025, "b": 4.179, "c": 8.011, "beta": 109.69}, "sites": [["La", "2e", 0.2206, 0.25, 0.4265], ["La", "2e", 0.2204, 0.25, 0.934], ["Rh", "2e", 0.6794, 0.25, 0.2937], ["Ir", "2e", 0.6661, 0.25, 0.7913]], "relaxed_in": "r²SCAN", "starting_structure": "a calculated one from the Alexandria database"}, "values": {"plasma_frequency_eV": 2.64, "rms_fermi_velocity_1e5_m_per_s": 4.52, "resistivity_times_mean_free_path_1e-16_ohm_m2": 34.2, "lowest_plasma_frequency_eV": 2.27, "highest_plasma_frequency_eV": 3.18, "resistivity_times_mean_free_path_along_best_axis_1e-16_ohm_m2": 25.6, "resistivity_times_mean_free_path_along_worst_axis_1e-16_ohm_m2": 42.9}, "ground_state": {"method": "r²SCAN", "program": "dft", "energy_above_hull_meV_per_atom": 41, "magnetic_order": "none"}, "notes_on_the_results": {"notes": ["The plasma frequency is 3.18 eV along b, 2.38 at 3° from c and 2.27 at 3° from the normal to the bc plane, with a root mean square of 2.64. On their own k-mesh, these sums have 0.31 states per eV and atom at the Fermi level.", "The resistivity times λ is 25.6 × 10⁻¹⁶ Ω m² along b, 39.4 at 3° from c and 42.9 at 3° from the normal to the bc plane, with a harmonic mean of 34.2."]}, "run_times": {"this_property": ["r²SCAN single point with band energies, 8 runs (8 atoms, 240 k-points): from 12 s (bands at 112 k-points) to 31 s (bands at 1,116 k-points) on 16 vCPUs, summing to 3.0 min.", "BoltzTraP2, band interpolation and Boltzmann transport, 4 runs (8 atoms): from 4 s (4 bands, 112 irreducible k-points) to 21 s (6 bands, 2,232 irreducible k-points) on 4 vCPUs, summing to 35 s.", "Together these used 50 vCPU-minutes."]}}